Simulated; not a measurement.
{"formula": "SrMoO3", "space_group": "P4/mmm", "property": "a calculation that gave no result", "of": {"calculation": "magnetocrystalline anisotropy", "settings": {"functional": "r2SCAN", "self-consistent": false}}, "method": {"name": "magnetocrystalline anisotropy, for the crystal as relaxed in r²SCAN+U (U = 2.7 eV on Mo)", "program": "dft"}, "notes": ["The remaining notes are on the crystal's structure and ground state.", "r²SCAN+U can choose the wrong magnetic order, or give one to a crystal that really has none.", "With a U, an order of the d orbitals can distort a crystal far more than it really does."], "caution": "The crystal's structure or ground state is in some doubt; see the notes after the results.", "structure": {"cell": {"a": 4.063, "c": 3.905}, "sites": [["Sr", "1a", 0, 0, 0], ["Mo", "1d", 0.5, 0.5, 0.5], ["O", "1c", 0.5, 0.5, 0], ["O", "2e", 0, 0.5, 0.5]], "relaxed_in": "r²SCAN+U (U = 2.7 eV on Mo)", "starting_structure": "a calculated one from the Materials Project"}, "ground_state": {"method": "r²SCAN+U", "program": "dft", "energy_above_hull_meV_per_atom": 30, "magnetic_order": "antiferromagnetic"}, "notes_on_the_results": {"notes": ["The anisotropy is not settled, since the spins' response to spin–orbit coupling could not be solved.", "The remaining notes are on the crystal's structure and ground state.", "The crystal's relaxation began in space group Pm-3m with 5 atoms in the primitive cell, and didn't keep that symmetry.", "The crystal lies 30 meV per atom above another structure of this formula, one from the Materials Project in space group P-1.", "The crystal comes out as a metal with its U, which suits insulators: a U favours moments, and an order of charges or orbitals that would open a gap can be missed."]}, "run_times": {"this_calculation": ["r²SCAN single point with force-theorem magnetic anisotropy, stopped by an error (10 atoms, 432 k-points, spin-polarised): 18 s on 16 vCPUs (AMD EPYC)."]}}